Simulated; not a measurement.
{"formula": "MgCoGe", "space_group": "P4/nmm", "property": "surface energy and work function", "of": {"face": "(1 0 1)", "termination": "Ge, with Co at 0.73 Å beneath it as cut"}, "method": {"name": "r²SCAN on a slab", "program": "dft"}, "notes": ["The cut parts a slightly buckled plane of atoms, and a face that ends in the whole plane can have very different values.", "The cut breaks 21.5 Mg–Ge (2.79 to 2.80 Å), 7.2 Co–Co (2.73 Å), 7.2 Co–Ge (2.37 Å) and 7.2 Mg–Co (2.74 Å) bonds per nm², for the two new faces together.", "The slab is bare and stoichiometric. A learned potential (PET-OMat) chose its cut and starting positions, from which r²SCAN relaxed it."], "caution": "Some of these results are doubtful; see the notes after them.", "structure": {"origin_choice": 2, "cell": {"a": 3.858, "c": 6.112}, "sites": [["Mg", "2c", 0.25, 0.25, 0.3182], ["Co", "2a", 0.75, 0.25, 0], ["Ge", "2c", 0.25, 0.25, 0.7757]], "relaxed_in": "r²SCAN", "starting_structure": "a calculated one from the Materials Project", "slab": {"atoms": 24, "thickness_A": 13.0, "surface_cell": {"a": 3.86, "b": 7.23, "gamma": 90.0}}}, "values": {"surface_energy_J_per_m2": null, "work_function_eV": null}, "ground_state": {"method": "r²SCAN", "program": "dft", "energy_above_hull_meV_per_atom": 0, "magnetic_order": "antiferromagnetic", "kind_of_order_is_decided_in_this_method": false}, "notes_on_the_results": {"notes": ["The slab, or the cell that it's set against, may not have kept the crystal's state of spins and orbitals. So its figures are unreliable, and none is given as a value.", "The remaining notes are on the crystal's structure and ground state.", "An estimate puts this formula's other structure higher. It rests on a stored DFT result in the DFT code's r²SCAN+rVV10, shifted by a fit to the scale of the DFT code's r²SCAN. Only the shift depends on a structure that a learned potential relaxed.", "The magnetic order is undecided, since the lowest states are too close to rank with confidence. DFT often gives a metal weak moments that the real one lacks, so this one's may not be real."], "on_the_method": {"known_error": "None applies, since it gives no value."}}, "run_times": {"this_property": ["The learned potential PET-OMat, first guess at the structure, which DFT may not use (6 atoms): 9 s on 4 vCPUs (Intel Xeon).", "The learned potential PET-OMat, screening and relaxations of candidate slabs, 3 runs (at most 96 atoms): from 30 s (1 face) to 84 s (12 faces) on 16 vCPUs, summing to 2.5 min.", "r²SCAN relaxation in a fixed cell, 3 runs (spin-polarised, cell with vacuum): from 21 s (12 atoms, 100 k-points, 4 steps) to 2.7 min (24 atoms, 50 k-points, 6 steps) on 16 vCPUs (AMD EPYC), summing to 4.6 min.", "r²SCAN single point, 6 runs (spin-polarised): from 19 s (12 atoms, 196 k-points, cell with vacuum) to 4.2 min (24 atoms, 112 k-points, cell with vacuum) on 16 vCPUs, summing to 7.8 min.", "Together these used 4.0 vCPU-hours.", "These runs were for 3 cuts of its faces together."]}}